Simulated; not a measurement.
{"fragment": "MoCl4", "formula": "MoCl4", "face": "β-Mo₂N(001)", "about": "Part of a network of reactions for the thermal atomic layer deposition of Mo2N on itself. The slab was cut from the crystal at rev-vdW-DF2's lattice (a = 4.244, c = 7.987 Å), and is 10.3 Å thick, with its lowest 67% of atoms held and Mo and N outermost. In rev-vdW-DF2 it had the lowest surface energy of 12 endings with the film's own formula, of 8 low-index faces that aren't polar, each in its smallest cell. In rev-vdW-DF2's tests of this slab with Cl, CO and an adatom, a finer k-mesh than the energies' moved an energy of adsorption by up to 0.03 eV (1.3%), a wider cell (where the site was the same) by 0.01 eV (0.4%), and more held layers by 0.01 eV (0.6%), where the percentages are of those energies' mean size. In rev-vdW-DF2 3.5% of the bulk crystal's phonon modes are imaginary, down to 125i cm⁻¹, so it may distort, though this slab didn't. By that functional's static energies this ending would take up more N wherever the film is stable, so a lone fragment here binds to a face that would probably be partly covered. Vibrations are taken on a rigid slab, so by the reduced mass the stretch of a bond to one of its N, other than H's, can be a quarter or more too low. The film is taken to be this form of the crystal, though it may grow in another, or be amorphous.", "method": "Plane-wave PAW DFT. rev-vdW-DF2 made the structures and vibrations, from starts that learned potentials proposed, and r²SCAN+rVV10, optB88-vdW and RPBE are single points on those structures. optB88-vdW is close kin to rev-vdW-DF2, so their agreement shows little, and RPBE has no dispersion, so it binds large fragments too weakly. A star marks what is adsorbed. Each fragment is alone in its cell on a clean face, where a film that grows is crowded and rough. Energies are electronic, with no zero-point energy unless they say so. The slab is Mo72N36, with its lowest 72 atoms held, in a cell of 1.08 nm² by 25 Å, with a dipole correction. Its k-mesh is 2×2 shifted for structures and 3×3 shifted for energies, which are extrapolated from a Gaussian smearing of 0.2 eV. Each energy had a search for lower electronic states. rev-vdW-DF2's also tested for a magnet, and the other methods have spin only where it found one. Free molecules and solids were relaxed in rev-vdW-DF2 too, in cells and meshes of their own, and each method has one cutoff for them and the slab. Atoms count as bonded within 1.22 times the sum of their covalent radii plus 0.1 Å, and hollows of different stacking aren't told apart. Wavenumbers are with the slab held still, so by the reduced mass the stretch of a bond to one of its atoms is too low, by up to about half where that atom is much the lighter.", "search": "The learned potential PET-MAD relaxed 112 starts, which were made by bringing the free molecule down onto the face, and as that could put its centre on the slab, 72 more that were docked. It then tried 96 changes to the lowest. Another learned potential relaxed 144 more starts. DFT relaxed 2 of the proposed structures.", "known_errors": ["Against 9 binding energies of H, O and small molecules on Ru, Rh and Ir, derived from measurements, the mean absolute error was 0.33 eV (29% of the mean size) in rev-vdW-DF2, 0.49 (43%) in r²SCAN+rVV10, 0.33 (29%) in optB88-vdW and 0.29 (25%) in RPBE. In rev-vdW-DF2, all of them were too strong. RPBE's error is mostly that of NH₃ and two alkanes, which it binds too weakly or not at all. In rev-vdW-DF2, 7 differences between them of over 0.2 eV (0.61 on average) were 25% off, and 100% had the right sign. So rev-vdW-DF2 missed our pass mark (0.2 eV and 25%, with differences under 50% off and 85% right in sign). Trends between faces are barely tested. No measured case had a halogen, a precursor or a large ligand, or was on Mo or a compound.", "In all 26 whole reactions that were checked against tabulated enthalpies (of metal halides, carbonyls and RuO₄), all four methods put the way from the gaseous precursor to the film too far uphill, by a mean 1.6 to 1.9 eV a molecule (47% to 57% of the mean size). Their spread doesn't show this error, and how it's shared among the steps is unknown.", "A random 75 early fragments were searched again, about three times as hard and from another seed. In rev-vdW-DF2 that found a state over 0.1 eV lower (3% of a mean formation energy) in 6 of them, by at most 0.8 eV. The larger ones among them had had about 50 to 65 starts on PET-MAD, where later ones have 112."], "first_starts_that_became_something_else_on_PET-MAD": {"MoCl3* + Cl*": 57, "MoCl2* + 2 Cl*": 6}, "adsorption_energy_eV": {"reaction": "MoCl4(g) → MoCl4*", "unpaired_electrons_in_the_gas": 2, "rev-vdW-DF2": -5.88, "r²SCAN+rVV10": -6.46, "optB88-vdW": -6.0, "RPBE": -3.81, "range": "2.65 eV, 48% of their mean size (0.58 eV without RPBE)", "signs": "agree"}, "formation_energy_eV": {"reaction": "Mo(solid) + 4 HCl(g) → MoCl4* + 2 H2(g)", "rev-vdW-DF2": -6.34, "r²SCAN+rVV10": -7.29, "optB88-vdW": -6.8, "RPBE": -4.5, "range": "2.79 eV, 45% of their mean size (0.95 eV without RPBE)", "signs": "agree"}, "desorption": {"about": "Whole, by detailed balance with an ideal gas, assuming that every collision sticks with no barrier, on 15 sites a nm². It may react sooner. The adsorbate's atoms vibrate harmonically on a rigid slab, with imaginary modes and those under 50 cm⁻¹ raised to that, which understates the entropy of what is loosely bound.", "°C": [200, 300, 400], "rev-vdW-DF2_zero_point_change_on_adsorbing_eV": 0.04, "free_energy_of_adsorption_at_10_Pa_eV": {"rev-vdW-DF2": [-4.37, -4.07, -3.78], "r²SCAN+rVV10": [-4.95, -4.66, -4.36], "optB88-vdW": [-4.5, -4.2, -3.9], "RPBE": [-2.31, -2.01, -1.72]}, "log10_rate_constant_per_s": {"rev-vdW-DF2": [-42.9, -32.1, -24.6], "r²SCAN+rVV10": [-49.1, -37.3, -29.0], "optB88-vdW": [-44.2, -33.3, -25.6], "RPBE": [-20.9, -14.0, -9.2], "range": [28.2, 23.3, 19.8], "range_without_RPBE": [6.2, 5.2, 4.4]}}, "in_rev-vdW-DF2": {"bonded": "Mo to 1 Mo; Cl to 1 Mo (×4)", "bonds_to_the_slab_Å": {"Mo1–Mo(s)": [2.22], "Cl2–Mo(s)": [2.52], "Cl3–Mo(s)": [2.52], "Cl4–Mo(s)": [2.51], "Cl5–Mo(s)": [2.51]}, "own_bonds_Å": {"Mo1–Cl2": 2.48, "Mo1–Cl3": 2.48, "Mo1–Cl4": 2.48, "Mo1–Cl5": 2.48}, "bader_charge_e": -1.27, "bader_charges_e": {"Mo1": 1.07, "Cl2": -0.59, "Cl3": -0.59, "Cl4": -0.59, "Cl5": -0.59}, "work_function_eV": {"clean": 4.15, "with_it": 4.72}, "d_band_centre_of_the_bonded_atoms_when_clean_eV": -0.33, "moment_of_the_cell_μB": 0.93, "largest_move_of_a_slab_atom_Å": 0.32, "wavenumbers_cm-1": "64 69 78 118 125 134 204 210 212 214 229 232 258 260 263", "poses_and_their_eV_above_it_on_the_structures_mesh": [["Mo to 1 Mo; Cl to 1 Mo (×4)", 0.0], ["Mo to 4 Mo; Cl to 1 Mo (×4)", 0.07]], "structure_Å": "Mo1 0.00 0.00 1.96; Cl2 -2.46 -0.03 2.24; Cl3 2.46 0.04 2.24; Cl4 -0.01 -2.47 2.24; Cl5 0.01 2.47 2.24; Mo(s) 0.00 0.00 -0.26; Mo(s) -3.00 -0.06 -0.22; Mo(s) 3.00 0.07 -0.22; Mo(s) -0.06 -3.00 -0.22; Mo(s) 0.06 3.01 -0.22"}, "doubts": ["Some of these results are doubtful; see the notes after them."], "notes_on_the_results": {"doubts": ["It has a moment in r²SCAN+rVV10 that differs from rev-vdW-DF2's by over 2 μB, so that energy may include the slab's own magnetism."]}, "run_times": ["a search for a fragment's poses with the learned potential PET-MAD (113 atoms): 1,844 s on 16 vCPUs (Intel Xeon).", "relaxations with a learned potential, and not DFT (113 atoms): 38 s on one shared H100.", "rev-vdW-DF2 relaxation of a slab, 3 runs (108 to 113 atoms): 56 to 315 s each on 16 vCPUs (AMD EPYC, Intel Xeon).", "rev-vdW-DF2 single point on a slab, with a search for lower electronic states, 2 runs (108 atoms): 35 to 473 s each on 16 vCPUs (AMD EPYC, Intel Xeon).", "r²SCAN+rVV10 single point on a slab, with a search for lower electronic states (108 atoms): 332 s on 16 vCPUs (Intel Xeon).", "optB88-vdW single point on a slab, with a search for lower electronic states (108 atoms): 247 s on 16 vCPUs (Intel Xeon).", "RPBE single point on a slab, with a search for lower electronic states (108 atoms): 180 s on 16 vCPUs (Intel Xeon).", "rev-vdW-DF2 single point on a slab, with a search for lower electronic states, 2 runs (113 atoms): 254 to 414 s each on 32 vCPUs (Intel Xeon).", "rev-vdW-DF2 force constants of an adsorbate by finite differences in the DFT code (113 atoms): 1,029 s on 16 vCPUs (AMD EPYC).", "r²SCAN+rVV10 single point on a slab, with a search for lower electronic states (113 atoms): 491 s on 32 vCPUs (AMD EPYC).", "optB88-vdW single point on a slab, with a search for lower electronic states (113 atoms): 180 s on 32 vCPUs (AMD EPYC).", "RPBE single point on a slab, with a search for lower electronic states (113 atoms): 233 s on 32 vCPUs (AMD EPYC)."]}